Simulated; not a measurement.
{"series": "Core levels of the products of the adsorption of RuCpEt(CO)2 on Ru(0001)", "what_changes": "how the surface is ended", "about": "These values are gathered from the members' own records, and the series may have further members that aren't given here. A pair of members is compared in the methods that have both. The methods disagree on it if two put it in opposite orders, each by more than any stated margin, and it's otherwise too close to tell if one is within that margin. Signs are counted likewise. A percentage is null where the mean size is within the margin. Agreement between methods doesn't show that they're right.", "quantities": [{"quantity": "Ru 3d5/2 binding energy from the Fermi level, in eV", "methods_and_checks": ["Plane-wave PAW DFT in VASP 6.6.1, as the difference of total energies with and without a core hole, corrected on a surface for the hole's periodic images. Each functional takes the same structure, which r²SCAN+rVV10 in our DFT code relaxed, mostly from a learned potential's proposal. Each element's binding energies are tied to one measured line, so the functionals' agreement on their size shows little, and it's their changes between members that test them. The runs have a frozen core, and on our test molecules r²SCAN's 2p shifts of Al, Si, P and S were on average 6 to 7% larger than all-electron PySCF's, by up to 0.6 eV, and some metals' were off by as large a share or more. A small shift whose initial- and final-state parts nearly cancel can be off by a larger one. A member with unlike atoms of an element gives the sort that its note names. Unless the quantity names an element, that atom can be of another element from one member to the next, as the one that binds comes first. Outside metals each face has its own zero, its vacuum level, so a change of binding energy between faces includes that of their potentials, and spectra wouldn't show it as it stands. Members can differ in their site and coverage, and their own records have the known errors."], "members": [{"member": "bare Ru(0001)", "note": "3d5/2 of Ru in C8H10ORu, bonded to 7 C, and to 3 Ru of the surface; its sort is unchecked against measurements", "r²SCAN": 280.34, "RPBE": 280.31, "PBEsol": 280.28}, {"member": "Ru(0001), with a quarter layer of O in hcp hollows (2×2)", "note": "3d5/2 of Ru in C7H5O2Ru, bonded to 7 C, and to 2 Ru of the surface; its sort is unchecked against measurements", "r²SCAN": 280.4, "RPBE": 280.35, "PBEsol": 280.31}], "agreement": {"margin": 0.1, "all methods": {"on_each_member's_sign": {"agree": 2, "disagree": 0}, "on_each_pair's_order": {"agree": 0, "disagree": 0, "too_close_to_tell": 1}}, "RPBE against r²SCAN": {"on_each_member's_sign": {"agree": 2, "disagree": 0}, "on_each_pair's_order": {"agree": 0, "disagree": 0, "too_close_to_tell": 1}, "mean_difference": -0.04, "mean_absolute_difference_as_percent_of_the_mean_size": 0.0, "mean_absolute_difference_in_changes_between_members_as_percent_of_their_mean_size": null}, "PBEsol against r²SCAN": {"on_each_member's_sign": {"agree": 2, "disagree": 0}, "on_each_pair's_order": {"agree": 0, "disagree": 0, "too_close_to_tell": 1}, "mean_difference": -0.075, "mean_absolute_difference_as_percent_of_the_mean_size": 0.0, "mean_absolute_difference_in_changes_between_members_as_percent_of_their_mean_size": null}}}, {"quantity": "shift from free RuCpEt(CO)2's Ru bonded to 8 C, in eV", "methods_and_checks": ["Plane-wave PAW DFT in VASP 6.6.1, as the difference of total energies with and without a core hole, corrected on a surface for the hole's periodic images. Each functional takes the same structure, which r²SCAN+rVV10 in our DFT code relaxed, mostly from a learned potential's proposal. Each element's binding energies are tied to one measured line, so the functionals' agreement on their size shows little, and it's their changes between members that test them. The runs have a frozen core, and on our test molecules r²SCAN's 2p shifts of Al, Si, P and S were on average 6 to 7% larger than all-electron PySCF's, by up to 0.6 eV, and some metals' were off by as large a share or more. A small shift whose initial- and final-state parts nearly cancel can be off by a larger one. A member with unlike atoms of an element gives the sort that its note names. Unless the quantity names an element, that atom can be of another element from one member to the next, as the one that binds comes first. Outside metals each face has its own zero, its vacuum level, so a change of binding energy between faces includes that of their potentials, and spectra wouldn't show it as it stands. Members can differ in their site and coverage, and their own records have the known errors."], "members": [{"member": "bare Ru(0001)", "note": "3d5/2 of Ru in C8H10ORu, bonded to 7 C, and to 3 Ru of the surface; counted from free RuCpEt(CO)2's Ru bonded to 8 C; its sort is unchecked against measurements", "r²SCAN": -1.89, "RPBE": -1.89, "PBEsol": -1.63}, {"member": "Ru(0001), with a quarter layer of O in hcp hollows (2×2)", "note": "3d5/2 of Ru in C7H5O2Ru, bonded to 7 C, and to 2 Ru of the surface; counted from free RuCpEt(CO)2's Ru bonded to 8 C; its sort is unchecked against measurements", "r²SCAN": -1.67, "RPBE": -1.7, "PBEsol": -1.47}], "agreement": {"margin": 0.1, "all methods": {"on_each_member's_sign": {"agree": 2, "disagree": 0}, "on_each_pair's_order": {"agree": 1, "disagree": 0}}, "RPBE against r²SCAN": {"on_each_member's_sign": {"agree": 2, "disagree": 0}, "on_each_pair's_order": {"agree": 1, "disagree": 0}, "mean_difference": -0.015, "mean_absolute_difference_as_percent_of_the_mean_size": 0.8, "mean_absolute_difference_in_changes_between_members_as_percent_of_their_mean_size": 13.6}, "PBEsol against r²SCAN": {"on_each_member's_sign": {"agree": 2, "disagree": 0}, "on_each_pair's_order": {"agree": 1, "disagree": 0}, "mean_difference": 0.23, "mean_absolute_difference_as_percent_of_the_mean_size": 12.9, "mean_absolute_difference_in_changes_between_members_as_percent_of_their_mean_size": 27.3}}}, {"quantity": "O 1s binding energy from the Fermi level, in eV", "methods_and_checks": ["Plane-wave PAW DFT in VASP 6.6.1, as the difference of total energies with and without a core hole, corrected on a surface for the hole's periodic images. Each functional takes the same structure, which r²SCAN+rVV10 in our DFT code relaxed, mostly from a learned potential's proposal. Each element's binding energies are tied to one measured line, so the functionals' agreement on their size shows little, and it's their changes between members that test them. The runs have a frozen core, and on our test molecules r²SCAN's 2p shifts of Al, Si, P and S were on average 6 to 7% larger than all-electron PySCF's, by up to 0.6 eV, and some metals' were off by as large a share or more. A small shift whose initial- and final-state parts nearly cancel can be off by a larger one. A member with unlike atoms of an element gives the sort that its note names. Unless the quantity names an element, that atom can be of another element from one member to the next, as the one that binds comes first. Outside metals each face has its own zero, its vacuum level, so a change of binding energy between faces includes that of their potentials, and spectra wouldn't show it as it stands. Members can differ in their site and coverage, and their own records have the known errors."], "members": [{"member": "bare Ru(0001)", "note": "1s of O in C8H10ORu, bonded to C, and to Ru of the surface; its sort is unchecked against measurements", "r²SCAN": 531.37, "RPBE": 531.34, "PBEsol": 531.46}, {"member": "Ru(0001), with a quarter layer of O in hcp hollows (2×2)", "note": "1s of O in C7H5O2Ru, bonded to C, and to Ru of the surface; its sort is unchecked against measurements", "r²SCAN": 531.13, "RPBE": 531.12, "PBEsol": 531.28}], "agreement": {"margin": 0.1, "all methods": {"on_each_member's_sign": {"agree": 2, "disagree": 0}, "on_each_pair's_order": {"agree": 1, "disagree": 0}}, "RPBE against r²SCAN": {"on_each_member's_sign": {"agree": 2, "disagree": 0}, "on_each_pair's_order": {"agree": 1, "disagree": 0}, "mean_difference": -0.02, "mean_absolute_difference_as_percent_of_the_mean_size": 0.0, "mean_absolute_difference_in_changes_between_members_as_percent_of_their_mean_size": 8.3}, "PBEsol against r²SCAN": {"on_each_member's_sign": {"agree": 2, "disagree": 0}, "on_each_pair's_order": {"agree": 1, "disagree": 0}, "mean_difference": 0.12, "mean_absolute_difference_as_percent_of_the_mean_size": 0.0, "mean_absolute_difference_in_changes_between_members_as_percent_of_their_mean_size": 25.0}}}, {"quantity": "shift from free RuCpEt(CO)2's O bonded to C, in eV", "methods_and_checks": ["Plane-wave PAW DFT in VASP 6.6.1, as the difference of total energies with and without a core hole, corrected on a surface for the hole's periodic images. Each functional takes the same structure, which r²SCAN+rVV10 in our DFT code relaxed, mostly from a learned potential's proposal. Each element's binding energies are tied to one measured line, so the functionals' agreement on their size shows little, and it's their changes between members that test them. The runs have a frozen core, and on our test molecules r²SCAN's 2p shifts of Al, Si, P and S were on average 6 to 7% larger than all-electron PySCF's, by up to 0.6 eV, and some metals' were off by as large a share or more. A small shift whose initial- and final-state parts nearly cancel can be off by a larger one. A member with unlike atoms of an element gives the sort that its note names. Unless the quantity names an element, that atom can be of another element from one member to the next, as the one that binds comes first. Outside metals each face has its own zero, its vacuum level, so a change of binding energy between faces includes that of their potentials, and spectra wouldn't show it as it stands. Members can differ in their site and coverage, and their own records have the known errors."], "members": [{"member": "bare Ru(0001)", "note": "1s of O in C8H10ORu, bonded to C, and to Ru of the surface; counted from free RuCpEt(CO)2's O bonded to C; its sort is unchecked against measurements", "r²SCAN": -2.38, "RPBE": -2.42, "PBEsol": -2.18}, {"member": "Ru(0001), with a quarter layer of O in hcp hollows (2×2)", "note": "1s of O in C7H5O2Ru, bonded to C, and to Ru of the surface; counted from free RuCpEt(CO)2's O bonded to C; its sort is unchecked against measurements", "r²SCAN": -2.45, "RPBE": -2.48, "PBEsol": -2.22}], "agreement": {"margin": 0.1, "all methods": {"on_each_member's_sign": {"agree": 2, "disagree": 0}, "on_each_pair's_order": {"agree": 0, "disagree": 0, "too_close_to_tell": 1}}, "RPBE against r²SCAN": {"on_each_member's_sign": {"agree": 2, "disagree": 0}, "on_each_pair's_order": {"agree": 0, "disagree": 0, "too_close_to_tell": 1}, "mean_difference": -0.035, "mean_absolute_difference_as_percent_of_the_mean_size": 1.4, "mean_absolute_difference_in_changes_between_members_as_percent_of_their_mean_size": null}, "PBEsol against r²SCAN": {"on_each_member's_sign": {"agree": 2, "disagree": 0}, "on_each_pair's_order": {"agree": 0, "disagree": 0, "too_close_to_tell": 1}, "mean_difference": 0.215, "mean_absolute_difference_as_percent_of_the_mean_size": 8.9, "mean_absolute_difference_in_changes_between_members_as_percent_of_their_mean_size": null}}}, {"quantity": "C 1s binding energy from the Fermi level, in eV", "methods_and_checks": ["Plane-wave PAW DFT in VASP 6.6.1, as the difference of total energies with and without a core hole, corrected on a surface for the hole's periodic images. Each functional takes the same structure, which r²SCAN+rVV10 in our DFT code relaxed, mostly from a learned potential's proposal. Each element's binding energies are tied to one measured line, so the functionals' agreement on their size shows little, and it's their changes between members that test them. The runs have a frozen core, and on our test molecules r²SCAN's 2p shifts of Al, Si, P and S were on average 6 to 7% larger than all-electron PySCF's, by up to 0.6 eV, and some metals' were off by as large a share or more. A small shift whose initial- and final-state parts nearly cancel can be off by a larger one. A member with unlike atoms of an element gives the sort that its note names. Unless the quantity names an element, that atom can be of another element from one member to the next, as the one that binds comes first. Outside metals each face has its own zero, its vacuum level, so a change of binding energy between faces includes that of their potentials, and spectra wouldn't show it as it stands. Members can differ in their site and coverage, and their own records have the known errors."], "members": [{"member": "bare Ru(0001)", "note": "1s of C in CO, bonded to O, and to 3 Ru of the surface; its sort is unchecked against measurements", "r²SCAN": 284.93, "RPBE": 284.91, "PBEsol": 285.11}, {"member": "Ru(0001), with a quarter layer of O in hcp hollows (2×2)", "note": "1s of C in C7H5O2Ru, bonded to O and Ru, and to 3 Ru of the surface; its sort is unchecked against measurements", "r²SCAN": 285.54, "RPBE": 285.53, "PBEsol": 285.74}], "agreement": {"margin": 0.1, "all methods": {"on_each_member's_sign": {"agree": 2, "disagree": 0}, "on_each_pair's_order": {"agree": 1, "disagree": 0}}, "RPBE against r²SCAN": {"on_each_member's_sign": {"agree": 2, "disagree": 0}, "on_each_pair's_order": {"agree": 1, "disagree": 0}, "mean_difference": -0.015, "mean_absolute_difference_as_percent_of_the_mean_size": 0.0, "mean_absolute_difference_in_changes_between_members_as_percent_of_their_mean_size": 1.6}, "PBEsol against r²SCAN": {"on_each_member's_sign": {"agree": 2, "disagree": 0}, "on_each_pair's_order": {"agree": 1, "disagree": 0}, "mean_difference": 0.19, "mean_absolute_difference_as_percent_of_the_mean_size": 0.1, "mean_absolute_difference_in_changes_between_members_as_percent_of_their_mean_size": 3.3}}}, {"quantity": "shift from free RuCpEt(CO)2's C bonded to O and Ru, in eV", "methods_and_checks": ["Plane-wave PAW DFT in VASP 6.6.1, as the difference of total energies with and without a core hole, corrected on a surface for the hole's periodic images. Each functional takes the same structure, which r²SCAN+rVV10 in our DFT code relaxed, mostly from a learned potential's proposal. Each element's binding energies are tied to one measured line, so the functionals' agreement on their size shows little, and it's their changes between members that test them. The runs have a frozen core, and on our test molecules r²SCAN's 2p shifts of Al, Si, P and S were on average 6 to 7% larger than all-electron PySCF's, by up to 0.6 eV, and some metals' were off by as large a share or more. A small shift whose initial- and final-state parts nearly cancel can be off by a larger one. A member with unlike atoms of an element gives the sort that its note names. Unless the quantity names an element, that atom can be of another element from one member to the next, as the one that binds comes first. Outside metals each face has its own zero, its vacuum level, so a change of binding energy between faces includes that of their potentials, and spectra wouldn't show it as it stands. Members can differ in their site and coverage, and their own records have the known errors."], "members": [{"member": "bare Ru(0001)", "note": "1s of C in CO, bonded to O, and to 3 Ru of the surface; counted from free RuCpEt(CO)2's C bonded to O and Ru; its sort is unchecked against measurements", "r²SCAN": -2.71, "RPBE": -2.61, "PBEsol": -2.39}, {"member": "Ru(0001), with a quarter layer of O in hcp hollows (2×2)", "note": "1s of C in C7H5O2Ru, bonded to O and Ru, and to 3 Ru of the surface; counted from free RuCpEt(CO)2's C bonded to O and Ru; its sort is unchecked against measurements", "r²SCAN": -1.93, "RPBE": -1.83, "PBEsol": -1.64}], "agreement": {"margin": 0.1, "all methods": {"on_each_member's_sign": {"agree": 2, "disagree": 0}, "on_each_pair's_order": {"agree": 1, "disagree": 0}}, "RPBE against r²SCAN": {"on_each_member's_sign": {"agree": 2, "disagree": 0}, "on_each_pair's_order": {"agree": 1, "disagree": 0}, "mean_difference": 0.1, "mean_absolute_difference_as_percent_of_the_mean_size": 4.3, "mean_absolute_difference_in_changes_between_members_as_percent_of_their_mean_size": 0.0}, "PBEsol against r²SCAN": {"on_each_member's_sign": {"agree": 2, "disagree": 0}, "on_each_pair's_order": {"agree": 1, "disagree": 0}, "mean_difference": 0.305, "mean_absolute_difference_as_percent_of_the_mean_size": 13.1, "mean_absolute_difference_in_changes_between_members_as_percent_of_their_mean_size": 3.8}}}, {"quantity": "shift from free RuCpEt(CO)2's C bonded to 2 H, C and Ru, in eV", "methods_and_checks": ["Plane-wave PAW DFT in VASP 6.6.1, as the difference of total energies with and without a core hole, corrected on a surface for the hole's periodic images. Each functional takes the same structure, which r²SCAN+rVV10 in our DFT code relaxed, mostly from a learned potential's proposal. Each element's binding energies are tied to one measured line, so the functionals' agreement on their size shows little, and it's their changes between members that test them. The runs have a frozen core, and on our test molecules r²SCAN's 2p shifts of Al, Si, P and S were on average 6 to 7% larger than all-electron PySCF's, by up to 0.6 eV, and some metals' were off by as large a share or more. A small shift whose initial- and final-state parts nearly cancel can be off by a larger one. A member with unlike atoms of an element gives the sort that its note names. Unless the quantity names an element, that atom can be of another element from one member to the next, as the one that binds comes first. Outside metals each face has its own zero, its vacuum level, so a change of binding energy between faces includes that of their potentials, and spectra wouldn't show it as it stands. Members can differ in their site and coverage, and their own records have the known errors."], "members": [{"member": "bare Ru(0001)", "note": "1s of C in C8H10ORu, bonded to 2 H, C and Ru; counted from free RuCpEt(CO)2's C bonded to 2 H, C and Ru; its sort is unchecked against measurements", "r²SCAN": -1.08, "RPBE": -1.17, "PBEsol": -0.96}, {"member": "Ru(0001), with a quarter layer of O in hcp hollows (2×2)", "note": "1s of C in C2H5, bonded to 2 H and C, and to 2 Ru of the surface; counted from free RuCpEt(CO)2's C bonded to 2 H, C and Ru; its sort is unchecked against measurements", "r²SCAN": -0.54, "RPBE": -0.64, "PBEsol": -0.45}], "agreement": {"margin": 0.1, "all methods": {"on_each_member's_sign": {"agree": 2, "disagree": 0}, "on_each_pair's_order": {"agree": 1, "disagree": 0}}, "RPBE against r²SCAN": {"on_each_member's_sign": {"agree": 2, "disagree": 0}, "on_each_pair's_order": {"agree": 1, "disagree": 0}, "mean_difference": -0.095, "mean_absolute_difference_as_percent_of_the_mean_size": 11.7, "mean_absolute_difference_in_changes_between_members_as_percent_of_their_mean_size": 1.9}, "PBEsol against r²SCAN": {"on_each_member's_sign": {"agree": 2, "disagree": 0}, "on_each_pair's_order": {"agree": 1, "disagree": 0}, "mean_difference": 0.105, "mean_absolute_difference_as_percent_of_the_mean_size": 13.0, "mean_absolute_difference_in_changes_between_members_as_percent_of_their_mean_size": 5.6}}}, {"quantity": "shift from free RuCpEt(CO)2's C bonded to H, 2 C and Ru, in eV", "methods_and_checks": ["Plane-wave PAW DFT in VASP 6.6.1, as the difference of total energies with and without a core hole, corrected on a surface for the hole's periodic images. Each functional takes the same structure, which r²SCAN+rVV10 in our DFT code relaxed, mostly from a learned potential's proposal. Each element's binding energies are tied to one measured line, so the functionals' agreement on their size shows little, and it's their changes between members that test them. The runs have a frozen core, and on our test molecules r²SCAN's 2p shifts of Al, Si, P and S were on average 6 to 7% larger than all-electron PySCF's, by up to 0.6 eV, and some metals' were off by as large a share or more. A small shift whose initial- and final-state parts nearly cancel can be off by a larger one. A member with unlike atoms of an element gives the sort that its note names. Unless the quantity names an element, that atom can be of another element from one member to the next, as the one that binds comes first. Outside metals each face has its own zero, its vacuum level, so a change of binding energy between faces includes that of their potentials, and spectra wouldn't show it as it stands. Members can differ in their site and coverage, and their own records have the known errors."], "members": [{"member": "bare Ru(0001)", "note": "1s of C in C8H10ORu, bonded to H, 2 C and Ru; counted from free RuCpEt(CO)2's C bonded to H, 2 C and Ru; its own record has a doubt; its sort is unchecked against measurements", "r²SCAN": -0.97, "RPBE": -1.04, "PBEsol": -0.87}, {"member": "Ru(0001), with a quarter layer of O in hcp hollows (2×2)", "note": "1s of C in C7H5O2Ru, bonded to H, 2 C and Ru; counted from free RuCpEt(CO)2's C bonded to H, 2 C and Ru; its sort is unchecked against measurements", "r²SCAN": -0.86, "RPBE": -0.94, "PBEsol": -0.78}], "agreement": {"margin": 0.1, "all methods": {"on_each_member's_sign": {"agree": 2, "disagree": 0}, "on_each_pair's_order": {"agree": 0, "disagree": 0, "too_close_to_tell": 1}}, "RPBE against r²SCAN": {"on_each_member's_sign": {"agree": 2, "disagree": 0}, "on_each_pair's_order": {"agree": 0, "disagree": 0, "too_close_to_tell": 1}, "mean_difference": -0.075, "mean_absolute_difference_as_percent_of_the_mean_size": 8.2, "mean_absolute_difference_in_changes_between_members_as_percent_of_their_mean_size": 9.1}, "PBEsol against r²SCAN": {"on_each_member's_sign": {"agree": 2, "disagree": 0}, "on_each_pair's_order": {"agree": 0, "disagree": 0, "too_close_to_tell": 1}, "mean_difference": 0.09, "mean_absolute_difference_as_percent_of_the_mean_size": 9.8, "mean_absolute_difference_in_changes_between_members_as_percent_of_their_mean_size": 18.2}}}, {"quantity": "shift from free RuCpEt(CO)2's C bonded to 3 H and C, in eV", "methods_and_checks": ["Plane-wave PAW DFT in VASP 6.6.1, as the difference of total energies with and without a core hole, corrected on a surface for the hole's periodic images. Each functional takes the same structure, which r²SCAN+rVV10 in our DFT code relaxed, mostly from a learned potential's proposal. Each element's binding energies are tied to one measured line, so the functionals' agreement on their size shows little, and it's their changes between members that test them. The runs have a frozen core, and on our test molecules r²SCAN's 2p shifts of Al, Si, P and S were on average 6 to 7% larger than all-electron PySCF's, by up to 0.6 eV, and some metals' were off by as large a share or more. A small shift whose initial- and final-state parts nearly cancel can be off by a larger one. A member with unlike atoms of an element gives the sort that its note names. Unless the quantity names an element, that atom can be of another element from one member to the next, as the one that binds comes first. Outside metals each face has its own zero, its vacuum level, so a change of binding energy between faces includes that of their potentials, and spectra wouldn't show it as it stands. Members can differ in their site and coverage, and their own records have the known errors."], "members": [{"member": "bare Ru(0001)", "note": "1s of C in C8H10ORu, bonded to 3 H and C; counted from free RuCpEt(CO)2's C bonded to 3 H and C; its sort is unchecked against measurements", "r²SCAN": -0.71, "RPBE": -0.78, "PBEsol": -0.62}, {"member": "Ru(0001), with a quarter layer of O in hcp hollows (2×2)", "note": "1s of C in C2H5, bonded to 3 H and C; counted from free RuCpEt(CO)2's C bonded to 3 H and C; its sort is unchecked against measurements", "r²SCAN": -0.75, "RPBE": -0.82, "PBEsol": -0.66}], "agreement": {"margin": 0.1, "all methods": {"on_each_member's_sign": {"agree": 2, "disagree": 0}, "on_each_pair's_order": {"agree": 0, "disagree": 0, "too_close_to_tell": 1}}, "RPBE against r²SCAN": {"on_each_member's_sign": {"agree": 2, "disagree": 0}, "on_each_pair's_order": {"agree": 0, "disagree": 0, "too_close_to_tell": 1}, "mean_difference": -0.07, "mean_absolute_difference_as_percent_of_the_mean_size": 9.6, "mean_absolute_difference_in_changes_between_members_as_percent_of_their_mean_size": null}, "PBEsol against r²SCAN": {"on_each_member's_sign": {"agree": 2, "disagree": 0}, "on_each_pair's_order": {"agree": 0, "disagree": 0, "too_close_to_tell": 1}, "mean_difference": 0.09, "mean_absolute_difference_as_percent_of_the_mean_size": 12.3, "mean_absolute_difference_in_changes_between_members_as_percent_of_their_mean_size": null}}}, {"quantity": "shift from the substrate's own line, of a surface atom that the species has changed, in eV", "methods_and_checks": ["Plane-wave PAW DFT in VASP 6.6.1, as the difference of total energies with and without a core hole, corrected on a surface for the hole's periodic images. Each functional takes the same structure, which r²SCAN+rVV10 in our DFT code relaxed, mostly from a learned potential's proposal. Each element's binding energies are tied to one measured line, so the functionals' agreement on their size shows little, and it's their changes between members that test them. The runs have a frozen core, and on our test molecules r²SCAN's 2p shifts of Al, Si, P and S were on average 6 to 7% larger than all-electron PySCF's, by up to 0.6 eV, and some metals' were off by as large a share or more. A small shift whose initial- and final-state parts nearly cancel can be off by a larger one. A member with unlike atoms of an element gives the sort that its note names. Unless the quantity names an element, that atom can be of another element from one member to the next, as the one that binds comes first. Outside metals each face has its own zero, its vacuum level, so a change of binding energy between faces includes that of their potentials, and spectra wouldn't show it as it stands. Members can differ in their site and coverage, and their own records have the known errors."], "members": [{"member": "bare Ru(0001)", "note": "3d5/2 of surface Ru bonded to 9 Ru, and to C and Ru of the species; its sort is unchecked against measurements", "r²SCAN": -0.28, "RPBE": -0.25, "PBEsol": -0.24}, {"member": "Ru(0001), with a quarter layer of O in hcp hollows (2×2)", "note": "3d5/2 of surface Ru bonded to 9 Ru, and to O and C of the species; its sort is unchecked against measurements", "r²SCAN": -0.21, "RPBE": -0.19, "PBEsol": -0.18}], "agreement": {"margin": 0.1, "all methods": {"on_each_member's_sign": {"agree": 2, "disagree": 0}, "on_each_pair's_order": {"agree": 0, "disagree": 0, "too_close_to_tell": 1}}, "RPBE against r²SCAN": {"on_each_member's_sign": {"agree": 2, "disagree": 0}, "on_each_pair's_order": {"agree": 0, "disagree": 0, "too_close_to_tell": 1}, "mean_difference": 0.025, "mean_absolute_difference_as_percent_of_the_mean_size": 10.2, "mean_absolute_difference_in_changes_between_members_as_percent_of_their_mean_size": null}, "PBEsol against r²SCAN": {"on_each_member's_sign": {"agree": 2, "disagree": 0}, "on_each_pair's_order": {"agree": 0, "disagree": 0, "too_close_to_tell": 1}, "mean_difference": 0.035, "mean_absolute_difference_as_percent_of_the_mean_size": 14.3, "mean_absolute_difference_in_changes_between_members_as_percent_of_their_mean_size": null}}}]}